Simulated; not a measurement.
{"material": "amorphous SiO₂/largely crystalline HfO₂ with an oxide layer of 75% Ta and 25% Sr", "family": "dipole layers between amorphous silica and largely crystalline hafnia", "design": {"dopant": "Ta", "codopant": "Sr", "share": 25}, "added_cations_1e14_per_cm2": {"Sr": 1.81, "Ta": 5.44}, "method": "Learned potentials made this structure. NEP89 quenched the two films, and PET-MAD relaxed them, and then, with every mass set to 25 u, melted the middle of the stack at 5000 K, held it at 3200 K for 4.5 ps, cooled it to 1400 K in 9 ps and then to 100 K, and relaxed it. r²SCAN at 500 eV (PAW, Γ point, dipole correction) then relaxed it for up to 12 steps, towards 0.12 eV/Å. Atoms tagged 0 stayed where the potentials put them, and those tagged 2 moved as one body. The undoped stacks' and crystalline oxides' values were calculated beforehand in the DFT code, with the same PAW files. A threshold shift is the vacuum step of a blank, which is the same stack with a layer of HfO₂, less this stack's.", "check_against_measurements": "This method missed its check: for six elements, differences between mean shifts were 0.32 V off, where 0.25 was allowed and predicting no change gives 0.44. That supports a large change's direction, and not its size. The other quantities are unchecked. Measured with Sr alone, in other stacks: the most negative of five caps of unknown dose (Kirsch et al., Applied Physics Letters, 2008), whose shifts were 0.25 to 0.6 V in size (Sivasubramani et al., VLSI Symposium 2007).", "limits": "There is no silicon channel, gate metal or fixed charge, and the layer was put at the interface by hand. The potentials have no explicit long-range electrostatics. PET-MAD's energies favour large dipoles more than r²SCAN's do, so it probably exaggerates differences between layers. The slab's free faces can set its gap. The melt's height is fixed by an assumed volume for each oxide, which the added thickness mostly repeats.", "note": "This is one small glass. Its step scatters from glass to glass by 0.6 to 1.2 V, depending on the layer, so only the mean of many is a prediction. A state's shares are as the DFT code divides it among the atoms, and another division would give other shares.", "zero_of_the_shifts": "The blank only adds HfO₂ to HfO₂, which should shift nothing, yet its vacuum step lies 0.26 ± 0.05 V from that of the stack with no layer, for an unknown cause. So the zero of these shifts is unsure by about that much, and those from the blank were mostly more negative than the measured ones.", "threshold_shift_of_all_cells_V": {"mean": -0.465, "standard_error": 0.065, "cells": 127, "mean_from_the_stack_with_no_layer": -0.205}, "r2SCAN": {"vacuum_step_hafnia_less_silica_eV": -0.8, "slab_gap_eV": 3.723, "highest_filled_state_shares": {"O": 0.96, "Si": 0.0, "Hf": 0.04, "Ta": 0.0, "Sr": 0.0}, "lowest_empty_state_shares": {"O": 0.35, "Si": 0.0, "Hf": 0.11, "Ta": 0.53, "Sr": 0.0}, "threshold_shift_V": -1.062, "largest_force_left_eV_per_angstrom": 0.109, "dopants": {"Sr": {"effective_coordination_number": 5.62, "oxygen_bond_angstrom": 2.61, "share_of_its_oxygens_on_Si": 0.8, "share_of_its_oxygens_on_Hf": 0.0}, "Ta": {"effective_coordination_number": 4.86, "oxygen_bond_angstrom": 1.929, "share_of_its_oxygens_on_Si": 0.12, "share_of_its_oxygens_on_Hf": 0.68}}, "Si_O_Si_bridges": 43, "oxygens_on_one_Si": 10, "O_O_bonds": 0}, "structure_from_the_learned_potentials": {"cell_angstrom": [10.5, 10.5, 29.0], "elements": "O O O O Si O Si O O O O O Si O O Si Si Si O Si Si O O O Si O Si O O Si O O O Si O O O O O Si Si O O Si O O O O O Si Si O O O O O O Si Si O Si O O O Si Si O O Si O O Si O Hf Hf O O O O O O O O O O O O Hf O O Hf Hf O O O Hf Hf O O Hf O Hf Hf O Hf Hf Hf Hf O O Hf O Hf O O O O O O O O O O Hf O O O O Hf Hf Hf Hf O O O O Hf O Hf O O Hf O O O O O Ta O O O O O Ta Sr Ta O Ta O O O Sr Ta O O Ta O O O", "tags": "0100111100100001010001101111000100100000111011001000101111110001101011012121122222111221122212221112111211211122221211112111212221121222222121111111111111111111111111111", "positions_angstrom": [[7.958, 3.794, 7.366], [6.234, 8.77, 9.813], [5.118, 6.359, 5.066], [9.864, 5.05, 5.816], [2.942, 9.589, 9.347], [0.837, 2.676, 9.518], [2.579, 4.756, 10.77], [6.708, 10.191, 12.124], [9.252, 0.925, 7.518], [0.346, 1.408, 5.385], [4.649, 3.446, 11.24], [6.62, 9.999, 7.38], [1.799, 3.466, 8.329], [5.679, 4.941, 7.155], [5.818, 0.955, 5.207], [0.038, 6.401, 11.375], [1.825, 1.175, 6.062], [6.317, 8.769, 11.432], [1.164, 7.209, 6.273], [4.845, 2.131, 5.758], [5.746, 4.946, 5.522], [6.541, 3.568, 9.413], [4.956, 1.458, 13.088], [1.703, 10.051, 6.068], [1.088, 1.117, 10.109], [5.002, 8.105, 12.062], [7.735, 6.237, 11.132], [6.651, 5.118, 11.479], [5.318, 7.782, 7.396], [0.31, 5.913, 6.847], [3.46, 8.271, 5.721], [0.585, 1.077, 11.625], [8.858, 8.914, 8.547], [5.643, 9.071, 8.329], [2.914, 8.568, 10.641], [2.117, 8.838, 8.147], [7.311, 4.863, 5.058], [4.976, 3.59, 5.006], [1.847, 2.175, 7.35], [2.095, 8.552, 6.548], [9.149, 7.443, 9.028], [9.11, 0.269, 15.441], [8.573, 0.54, 10.21], [9.296, 1.217, 5.888], [7.018, 2.451, 11.726], [2.941, 4.096, 9.301], [4.357, 10.012, 8.647], [9.771, 6.56, 7.873], [7.871, 6.568, 9.551], [6.4, 3.652, 7.839], [5.002, 7.804, 5.796], [8.697, 2.614, 5.312], [10.13, 7.613, 10.345], [8.28, 0.032, 5.339], [0.339, 10.463, 9.235], [7.471, 1.415, 13.98], [1.801, 10.148, 17.265], [9.237, 0.009, 8.876], [6.487, 1.213, 12.727], [9.149, 5.527, 11.579], [6.719, 10.214, 5.743], [3.318, 1.574, 5.484], [5.481, 2.404, 7.268], [8.428, 2.981, 15.938], [7.968, 1.472, 15.55], [8.514, 4.124, 5.87], [2.599, 0.579, 9.909], [6.064, 8.851, 5.118], [6.174, 3.643, 10.959], [7.535, 7.71, 11.842], [1.253, 4.799, 7.58], [3.504, 7.53, 11.793], [6.254, 2.514, 22.17], [0.96, 7.309, 18.294], [7.719, 2.511, 23.563], [1.062, 5.427, 10.629], [7.845, 7.807, 19.681], [1.001, 6.014, 22.173], [1.002, 9.518, 22.17], [1.004, 2.517, 22.18], [8.977, 9.527, 21.972], [3.765, 7.768, 23.929], [4.977, 0.618, 20.192], [10.332, 3.16, 13.789], [10.172, 4.38, 20.38], [6.571, 4.259, 23.992], [3.728, 9.528, 21.974], [8.862, 9.502, 19.803], [1.972, 5.584, 19.054], [3.764, 4.266, 23.94], [5.141, 7.762, 22.464], [7.724, 6.011, 23.562], [0.424, 3.954, 16.579], [1.326, 7.767, 23.982], [8.98, 2.515, 21.981], [5.135, 0.764, 22.462], [4.024, 8.049, 16.882], [2.212, 7.201, 16.273], [7.574, 5.475, 14.951], [10.385, 0.767, 22.465], [10.039, 5.766, 18.107], [0.855, 0.894, 18.884], [3.821, 9.532, 19.9], [6.577, 7.762, 23.988], [3.756, 6.178, 19.828], [9.01, 4.91, 16.294], [7.724, 9.516, 23.559], [8.361, 2.438, 19.938], [10.014, 0.792, 20.427], [4.114, 1.44, 17.301], [2.474, 6.014, 23.559], [6.251, 9.513, 22.173], [2.472, 2.515, 23.567], [9.011, 4.266, 23.936], [5.548, 4.131, 16.708], [1.32, 0.764, 23.991], [7.631, 5.487, 17.804], [0.342, 7.134, 12.741], [10.237, 6.116, 15.185], [9.702, 2.562, 18.548], [9.011, 0.763, 23.937], [7.561, 4.443, 20.054], [1.933, 2.529, 18.666], [8.774, 6.058, 19.771], [6.568, 0.764, 23.988], [2.056, 10.332, 19.918], [3.762, 0.767, 23.936], [1.323, 4.268, 23.994], [10.389, 7.767, 22.46], [5.866, 0.792, 18.278], [3.866, 3.139, 13.06], [10.388, 4.264, 22.468], [4.783, 7.789, 20.445], [8.978, 6.017, 21.976], [9.016, 7.768, 23.929], [3.731, 6.012, 21.976], [2.473, 9.519, 23.557], [3.729, 2.519, 21.981], [5.136, 4.26, 22.467], [2.88, 7.926, 18.723], [6.252, 6.01, 22.177], [0.707, 4.015, 18.692], [4.954, 4.572, 13.846], [0.698, 8.904, 14.681], [9.823, 10.232, 18.122], [4.921, 4.531, 20.144], [4.896, 6.18, 18.174], [5.787, 5.33, 15.304], [6.542, 2.695, 18.708], [10.25, 8.157, 16.987], [2.0, 4.929, 14.493], [2.939, 2.279, 14.719], [1.016, 1.331, 15.804], [0.067, 9.841, 16.192], [9.573, 2.928, 11.494], [2.982, 0.75, 16.074], [3.764, 9.663, 15.572], [1.341, 6.831, 14.527], [3.532, 6.04, 11.105], [2.795, 7.407, 13.238], [7.567, 0.521, 19.546], [9.815, 9.606, 12.153], [6.103, 4.568, 18.582], [10.421, 7.748, 20.03], [6.874, 0.874, 16.564], [1.127, 3.232, 14.988], [5.163, 7.048, 15.6], [2.297, 3.705, 11.974], [4.957, 9.419, 18.087]]}, "structure_after_r2SCAN": {"cell_angstrom": [10.5, 10.5, 29.0], "elements": "O O O O Si O Si O O O O O Si O O Si Si Si O Si Si O O O Si O Si O O Si O O O Si O O O O O Si Si O O Si O O O O O Si Si O O O O O O Si Si O Si O O O Si Si O O Si O O Si O Hf Hf O O O O O O O O O O O O Hf O O Hf Hf O O O Hf Hf O O Hf O Hf Hf O Hf Hf Hf Hf O O Hf O Hf O O O O O O O O O O Hf O O O O Hf Hf Hf Hf O O O O Hf O Hf O O Hf O O O O O Ta O O O O O Ta Sr Ta O Ta O O O Sr Ta O O Ta O O O", "tags": "0100111100100001010001101111000100100000111011001000101111110001101011012121122222111221122212221112111211211122221211112111212221121222222121111111111111111111111111111", "positions_angstrom": [[7.958, 3.794, 7.366], [6.242, 8.756, 9.804], [5.118, 6.359, 5.066], [9.864, 5.05, 5.816], [2.939, 9.6, 9.344], [0.836, 2.68, 9.505], [2.597, 4.794, 10.727], [6.739, 10.154, 12.109], [9.252, 0.925, 7.518], [0.346, 1.408, 5.385], [4.57, 3.518, 11.142], [6.62, 9.999, 7.38], [1.799, 3.466, 8.329], [5.679, 4.941, 7.155], [5.818, 0.955, 5.207], [0.033, 6.388, 11.308], [1.825, 1.175, 6.062], [6.326, 8.735, 11.423], [1.164, 7.209, 6.273], [4.845, 2.131, 5.758], [5.746, 4.946, 5.522], [6.556, 3.596, 9.405], [4.769, 1.308, 12.823], [1.703, 10.051, 6.068], [1.082, 1.124, 10.104], [4.998, 8.103, 12.051], [7.734, 6.202, 11.102], [6.648, 5.095, 11.483], [5.318, 7.782, 7.396], [0.31, 5.913, 6.847], [3.46, 8.271, 5.721], [0.566, 1.087, 11.613], [8.858, 8.914, 8.547], [5.643, 9.071, 8.329], [2.897, 8.593, 10.636], [2.117, 8.838, 8.147], [7.311, 4.863, 5.058], [4.976, 3.59, 5.006], [1.847, 2.175, 7.35], [2.095, 8.552, 6.548], [9.124, 7.438, 9.015], [8.977, 0.445, 15.232], [8.557, 0.618, 10.162], [9.296, 1.217, 5.888], [6.884, 2.399, 11.641], [2.953, 4.11, 9.265], [4.357, 10.012, 8.647], [9.771, 6.56, 7.873], [7.844, 6.55, 9.518], [6.4, 3.652, 7.839], [5.002, 7.804, 5.796], [8.697, 2.614, 5.312], [10.093, 7.62, 10.325], [8.28, 0.032, 5.339], [0.334, 10.465, 9.233], [7.171, 1.539, 13.949], [1.624, 10.214, 17.11], [9.236, 0.009, 8.872], [6.35, 1.167, 12.631], [9.161, 5.486, 11.491], [6.719, 10.214, 5.743], [3.318, 1.574, 5.484], [5.481, 2.404, 7.268], [8.278, 3.129, 15.79], [7.818, 1.615, 15.448], [8.514, 4.124, 5.87], [2.594, 0.596, 9.896], [6.064, 8.851, 5.118], [6.112, 3.656, 10.927], [7.532, 7.666, 11.824], [1.253, 4.799, 7.58], [3.49, 7.557, 11.777], [6.055, 2.779, 22.016], [0.8, 7.526, 18.138], [7.52, 2.777, 23.409], [1.104, 5.5, 10.534], [7.68, 8.036, 19.518], [0.802, 6.279, 22.02], [0.802, 9.784, 22.016], [0.805, 2.782, 22.026], [8.778, 9.792, 21.819], [3.566, 8.033, 23.775], [4.77, 0.858, 20.038], [10.224, 3.253, 13.669], [10.016, 4.659, 20.233], [6.372, 4.525, 23.838], [3.529, 9.794, 21.82], [8.698, 9.717, 19.654], [1.815, 5.81, 18.911], [3.564, 4.531, 23.786], [4.942, 8.028, 22.31], [7.524, 6.276, 23.408], [0.262, 4.111, 16.448], [1.127, 8.032, 23.828], [8.78, 2.78, 21.827], [4.936, 1.03, 22.308], [3.926, 8.142, 16.794], [2.063, 7.352, 16.214], [7.413, 5.6, 14.824], [10.186, 1.032, 22.311], [9.886, 5.976, 17.955], [0.668, 1.116, 18.681], [3.623, 9.762, 19.753], [6.377, 8.027, 23.834], [3.585, 6.418, 19.697], [8.853, 5.071, 16.165], [7.524, 9.781, 23.405], [8.176, 2.645, 19.795], [9.84, 1.051, 20.248], [3.938, 1.567, 17.131], [2.274, 6.279, 23.405], [6.052, 9.779, 22.02], [2.273, 2.781, 23.414], [8.812, 4.531, 23.782], [5.359, 4.311, 16.615], [1.12, 1.029, 23.838], [7.474, 5.688, 17.66], [0.304, 7.131, 12.674], [10.104, 6.271, 15.088], [9.5, 2.837, 18.405], [8.811, 1.029, 23.784], [7.394, 4.668, 19.917], [1.757, 2.745, 18.572], [8.617, 6.286, 19.619], [6.369, 1.03, 23.834], [1.834, 10.522, 19.712], [3.562, 1.032, 23.782], [1.124, 4.533, 23.84], [10.189, 8.032, 22.307], [5.698, 0.976, 18.171], [3.771, 3.032, 12.92], [10.188, 4.529, 22.314], [4.607, 8.036, 20.296], [8.779, 6.282, 21.823], [8.816, 8.033, 23.776], [3.532, 6.277, 21.822], [2.273, 9.784, 23.404], [3.529, 2.784, 21.828], [4.936, 4.526, 22.314], [2.724, 8.132, 18.606], [6.053, 6.275, 22.023], [0.552, 4.245, 18.56], [4.835, 4.444, 13.759], [0.562, 9.06, 14.534], [9.622, 10.446, 17.944], [4.759, 4.78, 20.01], [4.735, 6.413, 18.032], [5.621, 5.399, 15.14], [6.357, 2.899, 18.583], [10.032, 8.322, 16.837], [1.872, 5.059, 14.457], [2.733, 2.288, 14.549], [0.839, 1.501, 15.833], [-0.111, 9.986, 16.048], [9.424, 2.838, 11.373], [2.82, 0.809, 15.94], [3.635, 9.74, 15.448], [1.257, 6.912, 14.462], [3.55, 6.067, 11.091], [2.735, 7.476, 13.196], [7.382, 0.723, 19.433], [9.887, 9.562, 12.233], [5.952, 4.775, 18.463], [10.244, 7.992, 19.874], [6.791, 1.01, 16.52], [0.99, 3.34, 14.889], [4.926, 7.09, 15.408], [2.225, 3.745, 11.915], [4.802, 9.603, 17.956]]}, "run_times": ["melt and quench of 2 cells with the learned potential PET-MAD, 64 runs (169 atoms): 2,132 to 3,980 s each on 4 vCPUs (AMD EPYC, Intel Xeon).", "r²SCAN relaxation, 128 runs (169 atoms): 130 to 752 s each on 16 vCPUs (AMD EPYC, Intel Xeon).", "HSE06 single point, 4 runs (169 atoms): 419 to 652 s each on 16 vCPUs (AMD EPYC)."]}